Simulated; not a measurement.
{"formula": "Ca2LaBiO6", "space_group": "R-3", "property": "relaxed structure and formation energy", "method": {"name": "r²SCAN", "program": "dft", "known_error": "On oxides and halides in our tests, it missed measured formation enthalpies by 0.07 eV per atom and volumes by 1% on average. Its competing phases and elements may have used any of our builds. Put on one zero, their energies agreed within 0.13 meV per atom in nine of ten, but about one magnetic run in fifty ended in another state."}, "notes": ["A learned potential took the relaxation's first steps, and DFT finished it. No distortion of lower symmetry was looked for, except any that an order of spins or orbitals brings, so the crystal may be unstable against one.", "The values with spin–orbit coupling rest on a further run, with no atom moved. All the others leave it out. In our tests on four compounds of Pb, formation energies lay 0.12 eV per atom below measured enthalpies on average without the coupling, and 0.03 below with it.", "The hull is built from a list of measured and predicted phases of these elements, in the same method. Most of those were relaxed by a learned potential and then loosely by DFT, which in a few left the potential's cell as it was.", "Without spin–orbit coupling, which lowers free atoms of Tl, Pb, Bi and Po, the cohesive energy is too high.", "The formation energy is relative to fcc Ca, double hcp La, rhombohedral Bi and O₂ molecules.", "The gap in r²SCAN is typically 20 to 30% too narrow, by our tests."], "structure": {"cell": {"a": 6.012, "c": 14.76}, "sites": [["Ca", "6c", 0, 0, 0.2837], ["La", "3a", 0, 0, 0], ["Bi", "3b", 0, 0, 0.5], ["O", "18f", 0.0223, 0.2892, 0.5874]], "relaxed_in": "r²SCAN", "before_relaxation": {"source": "a calculated one from the Alexandria database", "space_group": "R-3", "cell": {"a": 6.059, "c": 14.996}, "sites": [["Ca", "6c", 0, 0, 0.2848], ["La", "3a", 0, 0, 0], ["Bi", "3b", 0, 0, 0.5], ["O", "18f", 0.0243, 0.2924, 0.5883]]}}, "values": {"formation_energy_eV_per_atom": -2.576, "energy_above_hull_meV_per_atom": 71, "cohesive_energy_eV_per_atom": 5.32, "band_gap_eV": 2.88, "gap_is_direct": false, "least_direct_gap_eV": 3.15, "density_g_per_cm3": 5.65, "volume_Å3_per_atom": 15.4, "magnetic_order": "none", "formation_energy_with_spin_orbit_eV_per_atom": -2.53, "band_gap_with_spin_orbit_eV": 2.9, "least_direct_gap_with_spin_orbit_eV": 3.18, "dimensions_of_bonding": 3, "is_polar": false, "nearest_neighbours_Å": {"Bi–O": 2.11, "Ca–O": 2.32, "La–O": 2.4}, "neighbours": {"Ca": "6 O (3 at 2.32 and 3 at 2.53 Å)", "La": "6 O at 2.40 Å [LaO₆ octahedron, angles 82 to 98°]", "Bi": "6 O at 2.11 Å [BiO₆ octahedron, angles 87 to 93°]", "O": "1 Bi at 2.11 Å, 2 Ca at 2.32 and 2.53 Å and 1 La at 2.40 Å"}, "shortest_distances_of_other_pairs_Å": {"Ca–Bi": 3.19, "Ca–La": 3.55, "Ca–Ca": 3.77}, "lowest_mixture_of_other_formulas": [{"formula": "Ca4Bi2O9", "space_group": "P2_1/c", "share_of_atoms": 0.5, "formation_energy_eV_per_atom": -2.258, "structure_is_by_analogy": true}, {"formula": "La3BiO7", "space_group": "Cmcm", "share_of_atoms": 0.367, "formation_energy_eV_per_atom": -2.929, "structure_is_from": "Alexandria"}, {"formula": "CaO", "space_group": "Fm-3m", "share_of_atoms": 0.133, "formation_energy_eV_per_atom": -3.219, "structure_is_from": "the Materials Project"}], "energy_above_that_mixture_meV_per_atom": 56}, "notes_on_the_results": {"notes": ["Through its 6 O, Ca shares a face with 1 Bi, edges with 3 Ca and 3 La, and corners with 3 Bi. Through its 6 O, La shares edges with 6 Ca, and corners with 6 Bi. Through its 6 O, Bi shares faces with 2 Ca, and corners with 6 Ca and 6 La.", "The crystal lies 71 meV per atom above another structure of this formula, one from our own calculations in space group P2_1. That structure has a formation energy of −2.647 eV per atom and 14.4 Å³ per atom, and is listed with 20 atoms in its primitive cell. On its own mesh of k-points, that structure's gap is 3.0 eV in r²SCAN.", "No moments survive from a start with parallel spins.", "The band gap is indirect, from the zone-boundary point k = (0.5, 0, 0.5) to the zone-boundary point k = (0, 0.5, 1). The least direct gap lies at Γ. Here k is in the reciprocal axes of the conventional cell."]}, "run_times": {"relaxation_and_ground_state": ["The learned potential PET-MAD, first guess at the structure, which DFT may not use (10 atoms): 12 s on 4 vCPUs (AMD EPYC).", "r²SCAN single point, 3 runs (10 atoms): from 6 s (50 k-points) to 10 s (6×6×6 k-mesh) on 4 vCPUs (AMD EPYC), summing to 25 s.", "r²SCAN relaxation (10 atoms, 4×4×4 k-mesh, 5 steps): 9 s on 4 vCPUs (AMD EPYC).", "r²SCAN single point with band energies, 3 runs (10 atoms, 4×4×4 k-mesh): from 7 s (bands at 15 k-points) to 14 s (bands at 80 k-points) on 4 vCPUs (AMD EPYC), summing to 31 s.", "r²SCAN+SOC single point with band energies (10 atoms, 50 k-points, bands at 9 k-points): 14 s on 4 vCPUs (AMD EPYC).", "Together these used 6.1 vCPU-minutes."]}}